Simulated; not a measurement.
{"formula": "La3Ga2Sn2", "space_group": "Immm", "property": "Bader charges", "method": {"name": "r²SCAN, with Bader's analysis of the density", "program": "our DFT code", "known_error": "In our tests on over 100 crystals, our DFT code's and VASP's mean charges of an element differed by 0.01 e in the median, and by about 0.3 e at most, in perchlorates, where our DFT code's match a calculation with all the electrons."}, "notes": ["Sites are numbered by element in the order of the structure's list, and are given only where an element's atoms differ by 0.05 e or more.", "A Bader charge is not an oxidation state: in a salt it's usually smaller, and in an alloy it also counts how the atoms share the space.", "Our own script averages the atoms' charges, and gives any maximum of the density on a bond between two like atoms of a non-metal or metalloid to those atoms.", "Electrons between the atoms, as in an electride, count as an atom's unless the density has a maximum there.", "The values leave out spin–orbit coupling.", "The remaining notes are on the crystal's structure and ground state.", "r²SCAN can give a metal moments that are too large, or that the real one lacks, and can choose the wrong order."], "caution": "The crystal's structure or ground state is in some doubt; see the notes after the results.", "structure": {"cell": {"a": 4.397, "b": 4.645, "c": 19.628}, "sites": [["La", "2a", 0, 0, 0], ["La", "4j", 0.5, 0, 0.184], ["Ga", "4i", 0, 0, 0.4381], ["Sn", "4j", 0.5, 0, 0.3585]], "relaxed_in": "r²SCAN", "starting_structure": "a calculated one from the Alexandria database"}, "values": {"mean_charges_e": {"La": 1.32, "Ga": -0.73, "Sn": -1.24}, "charges_of_unlike_sites_e": {"La1": 1.43, "La2": 1.26}, "mean_basin_volumes_Å3": {"La": 26.6, "Ga": 24.5, "Sn": 35.9}}, "ground_state": {"method": "r²SCAN", "program": "our DFT code", "energy_above_hull_meV_per_atom": 25, "magnetic_order": "antiferromagnetic", "kind_of_order_is_decided_in_this_method": false}, "notes_on_the_results": {"notes": ["The remaining notes are on the crystal's structure and ground state.", "The magnetic order is undecided, since the lowest states are too close to rank with confidence."]}, "run_times": {"this_property": ["Our DFT code, r²SCAN single point with Bader charges (14 atoms, 240 k-points, spin-polarised): 57 s on 16 vCPUs (AMD EPYC)."]}}